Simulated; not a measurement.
{"formula": "CeCo2P2", "space_group": "I4/mmm", "property": "electric field gradients and quadrupole couplings", "method": {"name": "r²SCAN", "program": "dft", "known_error": "In our tests on 74 crystals, none a known magnet or with a U, 83 quadrupole couplings lay typically 10% from the measured ones, but small ones can be far off, and in four salts with nearly degenerate d orbitals Fe's Mössbauer splittings were mostly 1.6 to 3 times too large."}, "notes": ["The gradients are for atoms at rest. Vzz is the tensor's principal value of largest size. A coupling is the size of eQVzz/h, for the isotope's tabulated quadrupole moment Q (Stone, IAEA, INDC(NDS)-0833, 2021).", "Spin–orbit coupling is left out, which can move the gradients at and beside Ce. In our tests it moved some heavy elements' by next to nothing, and Bi's in Bi₂Se₃ by over half.", "The gradients are those of the magnetic state, whose order, uneven filling of the orbitals or slight distortion can give a site a gradient or an asymmetry that the structure's symmetry forbids. Where it makes a site's atoms differ, the largest is given. An NQR line leaves out the hyperfine field of that order, which would split it.", "The remaining notes are on the crystal's structure and ground state.", "r²SCAN leaves the 4f electron of trivalent Ce at the Fermi level, which can make an insulator a metal. A partly filled 4f shell has several states in r²SCAN, and a calculation can end in one that is up to 0.1 eV per atom above the lowest.", "r²SCAN can give a metal moments that are too large, or that the real one lacks, and can choose the wrong order."], "caution": "Some of these results are doubtful; see the notes after them.", "values": {"sites": {"Ce": {"Vzz_1e21_V_per_m2": null}, "Co": {"Vzz_1e21_V_per_m2": -2.88, "asymmetry": 0.1, "Vzz_axis": "along c", "isotope": "59Co", "quadrupole_coupling_size_MHz": 29.3, "highest_NQR_line_MHz": 6.26}, "P": {"Vzz_1e21_V_per_m2": 7.0, "asymmetry": 0.0}}}, "structure": {"cell": {"a": 3.901, "c": 9.407}, "sites": [["Ce", "2a", 0, 0, 0], ["Co", "4d", 0, 0.5, 0.25], ["P", "4e", 0, 0, 0.3693]], "relaxed_in": "r²SCAN", "starting_structure": "a calculated one from the Materials Project"}, "ground_state": {"method": "r²SCAN", "program": "dft", "energy_above_hull_meV_per_atom": 0, "magnetic_order": "antiferromagnetic"}, "notes_on_the_results": {"notes": ["In 10²¹ V/m², Vzz comes out as −1.31 (asymmetry 0.00) at Ce. That isn't given as a value, since the f shell may be partly filled, and this calculation can't be relied on for which of its orbitals are filled.", "By Löwdin's projections, Co's d orbitals hold 7.95 electrons, and dxy + dx²−y² − (dxz + dyz)/2 − dz² is −0.11, with z along the axis of Vzz. These counts move charge from anions to cations, so they compare only between sites with like neighbours, and to about 0.03 electron. A positive imbalance makes Vzz more positive, but uneven p orbitals, which aren't counted, often outweigh it.", "At P, a coarser mesh of k-points may change the gradient by up to a quarter, or by 0.04 × 10²¹ V/m² where it is small.", "The remaining notes are on the crystal's structure and ground state.", "The ground state's bands, in r²SCAN, touch or overlap only slightly, and that functional can close a real gap."]}, "run_times": {"this_property": ["r²SCAN single point with electric field gradients, 2 runs (10 atoms, spin-polarised): 1.7 min (1,280 k-points) and 3.4 min (2,700 k-points) on 16 vCPUs (AMD EPYC).", "r²SCAN single point (10 atoms, 600 k-points, spin-polarised): 2.9 min on 4 vCPUs (Intel Xeon).", "Together these used 94 vCPU-minutes."]}}